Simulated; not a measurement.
{"property": "core-level binding energies and their shifts (XPS)", "surface": "bare GaN(10-10)", "species": "What this step leaves on the surface.", "step": "Dissociative adsorption, on bare GaN(10-10): SiMe₃(NMe₂) dissociates at its bond to NMe₂", "equation": "SiMe₃(NMe₂) → SiMe₃* + NMe₂*", "notation": "A star marks what is bound to the surface. Me is methyl and NMe₂ is dimethylamido.", "molecules": ["SiMe₃(NMe₂), (dimethylamino)trimethylsilane (DMATMS)"], "structure_from": "r²SCAN+rVV10 in our DFT code relaxed it, after a search with a learned potential. In that functional the step's energy is -2.22 eV, where a negative one is downhill. That doesn't show that the step occurs, and the product may have lower forms.", "series": ["Core levels after a step on several surfaces: SiMe₃(NMe₂) dissociates at its bond to NMe₂, changing the surface"], "slab": "The slab was cut from the bulk crystal, with 4 bilayers and a bare, relaxed back. The lowest 2 are held. Here its cell has 48 Ga, 49 N, Si, 5 C and 15 H in all, on 0.99 nm², which makes 1.01 of the added species per nm².", "definition": "A binding energy is the energy that takes one electron out of that atom's core shell, with the other electrons relaxed and the nuclei held, as in the main line of an X-ray photoelectron spectrum (XPS). It counts from the clean face's vacuum level, with the substrate's own lines held where they are on the clean face, as spectra are aligned in practice. A measured spectrum counts from the sample's Fermi level, and so lies several eV lower, so it's the distances between the lines here, the substrate's included, that compare with one. A shift is this line less the other, so that a positive one is a higher binding energy. Its initial-state part is the change in the depth of the shell's Kohn–Sham level without a hole, and its final-state part is the rest, which is negative where the hole is better screened. Satellites, multiplets and vibrations are left out.", "method": "Plane-wave PAW DFT in VASP 6.6.1, in r²SCAN, HSE06 and PBEsol, all on that one structure, with a cutoff of 450 eV, real-space projectors, Gaussian smearing of 0.05 eV, the Γ point, and the Coulomb kernel cut off across the vacuum. The PAW files are Ga_d, N_GW, Si_GW, C and H. Each energy is the difference of two self-consistent total energies, with and without the hole (ΔSCF). The hole is spherical and has no spin, and the rest of the core is frozen. The runs have no spin. The electron leaves the slab. Our own classical correction turns the thin slab, with a hole in every cell, into a thick solid with one hole. It treats the hole as a charge in a layered dielectric (after Komsa and Pasquarello, Phys. Rev. Lett. 110, 095505, 2013), whose permittivity is the slab's own answer to a field in r²SCAN. With a hole the bands' fillings are held, with few or no empty bands, so VASP's warnings of too few bands and of their order are expected. The energy is minimised until a step gains under 3 meV, or for at most 16 steps (twice, if those still gain over 30), in PBEsol from the ground state's orbitals, and then in each other functional from the last one's. That aims at the state which grows out of the ground state, though where the hole pulls an empty level down, electrons can drift into it. Charges are Bader's, from critic2, and count the hole's own. They're only a rough guide to a shift, since a hole makes its atom's basin swell, and the border between two atoms of one element moves easily. So a species' gain of Bader electrons overstates what the hole draws from the slab, most of all where its atom is bonded to the surface. A bond here is a distance within about 0.4 Å of the sum of two covalent radii. For H that is 0.3 Å, so a line's fragment may be named without an H that bridges to the surface.", "scale": "The calculation gives only differences, so each functional is made to match one measured line of each element, which no shift depends on: Si 2p3/2 at 107.1 eV in SiH4 gas (our estimate from the 107.3 eV that Ozaki et al., 2016 give for Si 2p, which we take for the doublet's centre); N 1s at 405.52 eV in NH3 gas (as given by Jana and Herbert, 2023); C 1s at 290.84 eV in CH4 gas (as given by Wang and Chong, 2025); Ga 2p3/2 at 1116.4 eV from the Fermi level in gallium (as given by the X-Ray Data Booklet), with HSE06 made to match r²SCAN on GaMe3 gas instead. ", "known_errors": "Our lab check was on OH, water and small molecules on oxides, half of them on TiO₂. r²SCAN missed 14 measured shifts between two lines of one element in one sample by 0.30 eV on average, or 11% of their mean size (HSE06 by 0.31 eV and PBEsol by 0.29 eV), and by 1.1 at most, and had the right sign in 14 of the 14 of 0.2 eV or more. It missed 4 distances between lines of unlike elements by 0.34 eV on average, or 0.16% (HSE06 by 0.26 eV and PBEsol by 0.53 eV), and by 0.5 at most. That met our own marks. It had no case like this one, with such a species on this sort of substrate, so these values' errors may be larger. The scale of Ga is set in a metallic crystal, and carries over to other materials less well. On such scales r²SCAN's binding energies of gases were off from measurements by -0.1 to +0.1 eV for Sn, -1.2 to -0.3 eV for Ti, -1.1 to -0.3 eV for Cr, +0.3 to +0.4 eV for Fe and +0.2 to +0.9 eV for Co (at most 0.3%), and no other element was tested. A distance between such a line and another element's has that error too, and shifts between like compounds should be surer. On the molecules by which we chose the PAW files, r²SCAN's shifts differed on average from those of all-electron PySCF, whose whole core relaxes, by 0.18 eV for Si (7%; 6 molecules; 0.11 eV in the final-state part alone), 0.04 eV for N (1%; 8 molecules; 0.02 eV in the final-state part alone), 0.05 eV for C (1%; 10 molecules; 0.03 eV in the final-state part alone) and 0.04 eV for Ga (2%; 4 molecules; 0.29 eV in the final-state part alone). In tests on a few insulators and semiconductors, a line moved by 0.03 eV on average and 0.16 at most with the holes twice as far apart, at the same coverage (21 holes, in PBEsol); by 0.03 eV on average and 0.10 at most with a thicker slab (9 holes, in PBEsol); by 0.01 eV on average and 0.08 at most with a finer k-mesh (15 holes, in PBEsol); by 0.03 eV on average and 0.13 at most with a cutoff of 600 eV and exact projectors (9 holes, in r²SCAN). Between our thin slabs of one compound, the distance of the substrate's own lines from each other varies by up to about 0.4 eV (0.7 in SrTiO₃). No shift of a surface species from a free molecule was checked against measurements, and such a one also has the error of the face's vacuum level. The lines are for this coverage, and include the field of the species in the other cells. In three PBEsol tests outside metals, a quarter of the coverage moved a line by 0.14 to 0.37 eV, or 14 to 27% of the species' change to the vacuum level. A line also depends on its structure: bonds 0.02 Å shorter moved one molecule's Hf 4f by 0.22 eV.", "substrate": {"about": "Its own lines are of a hole on one atom near the clean slab's middle, which is only 5 Å under its outermost atoms, moved by their initial-state shifts to the mean of that element's atoms there.", "binding_energy_eV": {"Ga 2p3/2": {"r²SCAN": 1121.56, "HSE06": 1121.52, "PBEsol": 1121.49}, "N 1s": {"r²SCAN": 401.79, "HSE06": 401.79, "PBEsol": 402.08}}, "electronic_permittivity_in_the_slab's_middle_in_r²SCAN": 5.9, "change_of_the_vacuum_level_from_the_clean_face's_in_r²SCAN_eV": -0.39}, "lines": [{"line": "Si 2p3/2", "atom": "Si1", "which_is": "Si in C3H9Si, bonded to 3 C, and to N of the surface", "atoms_like_it_with_itself": 1, "bond_lengths_ang": {"C": [1.86, 1.86, 1.91], "surface N": [1.8]}, "height_over_the_clean_face's_outermost_heavy_atom_ang": 1.9, "binding_energy_eV": {"r²SCAN": 105.48, "HSE06": 105.46, "PBEsol": 105.46}, "shifts": [{"from": "free SiMe3(NMe2)'s Si bonded to N and 3 C", "eV": {"r²SCAN": -0.37, "HSE06": -0.42, "PBEsol": -0.4}, "initial-state_part_in_r²SCAN_eV": 1.03, "final-state_part_in_r²SCAN_eV": -1.4}], "in_r²SCAN": {"bader_charge_without_and_with_the_hole_e": [2.83, 2.04], "species'_gain_of_bader_electrons_with_the_hole": 0.38, "correction_for_the_hole's_images_already_included_eV": 3.56}}, {"line": "N 1s", "atom": "N2", "which_is": "N in C2H6N, bonded to 2 C, and to Ga of the surface", "atoms_like_it_with_itself": 1, "bond_lengths_ang": {"C": [1.45, 1.45], "surface Ga": [1.87]}, "height_over_the_clean_face's_outermost_heavy_atom_ang": 1.9, "binding_energy_eV": {"r²SCAN": 402.27, "HSE06": 402.23, "PBEsol": 402.47}, "shifts": [{"from": "the substrate's own line", "eV": {"r²SCAN": 0.48, "HSE06": 0.44, "PBEsol": 0.39}, "initial-state_part_in_r²SCAN_eV": -0.66, "final-state_part_in_r²SCAN_eV": 1.14}, {"from": "free SiMe3(NMe2)'s N bonded to 2 C and Si", "eV": {"r²SCAN": -1.47, "HSE06": -1.53, "PBEsol": -1.42}, "initial-state_part_in_r²SCAN_eV": 0.18, "final-state_part_in_r²SCAN_eV": -1.65}], "in_r²SCAN": {"bader_charge_without_and_with_the_hole_e": [-1.28, -1.19], "species'_gain_of_bader_electrons_with_the_hole": 0.29, "correction_for_the_hole's_images_already_included_eV": 3.52}}, {"line": "C 1s", "atom": "C3", "which_is": "C in C3H9Si, bonded to 3 H and Si", "atoms_like_it_with_itself": 2, "bond_lengths_ang": {"H": [1.09, 1.09, 1.09], "Si": [1.86]}, "height_over_the_clean_face's_outermost_heavy_atom_ang": 2.9, "binding_energy_eV": {"r²SCAN": 288.62, "HSE06": 288.6, "PBEsol": 288.67}, "shifts": [{"from": "free SiMe3(NMe2)'s C bonded to 3 H and Si", "eV": {"r²SCAN": -1.05, "HSE06": -1.09, "PBEsol": -1.07}, "initial-state_part_in_r²SCAN_eV": 0.28, "final-state_part_in_r²SCAN_eV": -1.33}], "in_r²SCAN": {"bader_charge_without_and_with_the_hole_e": [-0.78, -1.42], "species'_gain_of_bader_electrons_with_the_hole": 0.15, "correction_for_the_hole's_images_already_included_eV": 3.7}}, {"line": "C 1s", "atom": "C4", "which_is": "C in C3H9Si, bonded to 3 H and Si", "atoms_like_it_with_itself": 1, "bond_lengths_ang": {"H": [1.1, 1.1, 1.1], "Si": [1.91]}, "height_over_the_clean_face's_outermost_heavy_atom_ang": 2.1, "binding_energy_eV": {"r²SCAN": 289.35, "HSE06": 289.37, "PBEsol": 289.36}, "shifts": [{"from": "free SiMe3(NMe2)'s C bonded to 3 H and Si", "eV": {"r²SCAN": -0.32, "HSE06": -0.33, "PBEsol": -0.38}, "initial-state_part_in_r²SCAN_eV": 1.32, "final-state_part_in_r²SCAN_eV": -1.64}], "in_r²SCAN": {"bader_charge_without_and_with_the_hole_e": [-0.76, -1.42], "species'_gain_of_bader_electrons_with_the_hole": 0.16, "correction_for_the_hole's_images_already_included_eV": 3.54}}, {"line": "C 1s", "atom": "C5", "which_is": "C in C2H6N, bonded to 3 H and N", "atoms_like_it_with_itself": 2, "bond_lengths_ang": {"H": [1.1, 1.1, 1.1], "N": [1.45]}, "height_over_the_clean_face's_outermost_heavy_atom_ang": 2.4, "binding_energy_eV": {"r²SCAN": 289.88, "HSE06": 289.85, "PBEsol": 289.86}, "shifts": [{"from": "free SiMe3(NMe2)'s C bonded to 3 H and N", "eV": {"r²SCAN": -1.28, "HSE06": -1.32, "PBEsol": -1.28}, "initial-state_part_in_r²SCAN_eV": 0.22, "final-state_part_in_r²SCAN_eV": -1.5}], "in_r²SCAN": {"bader_charge_without_and_with_the_hole_e": [0.38, -0.76], "species'_gain_of_bader_electrons_with_the_hole": 0.18, "correction_for_the_hole's_images_already_included_eV": 3.6}}, {"line": "Ga 2p3/2", "atom": "Ga6", "which_is": "surface Ga bonded to 3 N, and to N of the species", "atoms_like_it_with_itself": 1, "bond_lengths_ang": {"N": [1.95, 1.95, 2.02], "species N": [1.87]}, "height_over_the_clean_face's_outermost_heavy_atom_ang": 0.1, "binding_energy_eV": {"r²SCAN": 1121.74, "HSE06": 1121.72, "PBEsol": 1121.63}, "shifts": [{"from": "the substrate's own line", "eV": {"r²SCAN": 0.18, "HSE06": 0.21, "PBEsol": 0.14}, "initial-state_part_in_r²SCAN_eV": 0.0, "final-state_part_in_r²SCAN_eV": 0.18}], "in_r²SCAN": {"bader_charge_without_and_with_the_hole_e": [1.64, 1.96], "correction_for_the_hole's_images_already_included_eV": 3.3}}, {"line": "N 1s", "atom": "N7", "which_is": "surface N bonded to 3 Ga, and to Si of the species", "atoms_like_it_with_itself": 1, "bond_lengths_ang": {"Ga": [1.98, 1.98, 2.02], "species Si": [1.8]}, "height_over_the_clean_face's_outermost_heavy_atom_ang": 0.2, "binding_energy_eV": {"r²SCAN": 402.15, "HSE06": 402.15, "PBEsol": 402.37}, "shifts": [{"from": "the substrate's own line", "eV": {"r²SCAN": 0.36, "HSE06": 0.37, "PBEsol": 0.29}, "initial-state_part_in_r²SCAN_eV": 0.12, "final-state_part_in_r²SCAN_eV": 0.24}], "in_r²SCAN": {"bader_charge_without_and_with_the_hole_e": [-1.84, -1.49], "correction_for_the_hole's_images_already_included_eV": 3.3}}], "agreement_of_the_functionals": {"shifts_whose_sign_they_agree_on": 8, "shifts_whose_sign_they_disagree_on": 0, "their_mean_span": "0.07 eV, or 10% of the shifts' mean size"}, "clean_face's_top_atoms'_binding_energies_in_r²SCAN_eV": ["N bonded to 3 Ga, 0.0 Å deep: 400.98", "Ga bonded to 3 N, 0.3 Å deep: 1122.21", "Ga bonded to 4 N, 0.8 Å deep: 1121.22", "N bonded to 4 Ga, 0.9 Å deep: 402.21"], "structure": {"about": "In Å, with z along the outward normal. The atoms with lines are numbered, and the rest of the species and the slab's nearest atoms follow.", "cell_ang": [[10.845, 0.0, 0.0], [-4.937, 9.095, 0.0], [0.0, 0.0, 23.0]], "atoms": ["Si1 0.00 0.00 0.00", "N2 1.54 -2.81 -0.02", "C3 1.56 0.35 0.95", "C4 -0.91 1.67 0.20", "C5 0.82 -3.96 0.50", "Ga6 1.23 -2.25 -1.77", "N7 0.26 -0.47 -1.71", "H 2.21 1.06 0.43", "H 1.28 0.79 1.91", "H 2.14 -0.55 1.16", "H -0.38 2.58 -0.09", "H -0.98 1.78 1.29", "H -1.96 1.72 -0.10", "C -1.15 -1.12 0.94", "H -2.13 -1.20 0.46", "H -1.29 -0.70 1.94", "H -0.76 -2.13 1.06", "C 2.89 -2.81 0.49", "H 3.47 -1.96 0.09", "H 3.45 -3.72 0.23", "H 2.90 -2.70 1.59", "H -0.19 -4.01 0.09", "H 0.72 -3.89 1.59", "H 1.32 -4.91 0.26", "N 0.12 -3.50 -2.79", "N 2.88 -2.00 -2.79", "Ga -1.42 -0.72 -2.72", "Ga 1.39 0.80 -2.72", "Ga -1.34 2.48 -2.17", "N 3.07 1.02 -1.91", "N -2.51 -2.01 -1.91", "N -2.20 4.06 -1.97", "Ga 3.92 -0.57 -2.17", "Ga -1.65 -3.59 -2.17", "N -2.33 0.99 -2.81", "N 0.45 2.50 -2.81", "Ga -1.11 5.38 -2.73", "N 0.59 5.57 -1.92", "Ga -3.90 3.87 -2.73", "N -4.98 2.54 -1.92", "Ga -4.13 0.97 -2.19", "Ga 1.45 4.00 -2.19", "Ga -0.17 -2.94 -4.65", "Ga 2.57 -1.45 -4.65", "N -1.10 -1.23 -4.61", "N 1.65 0.26 -4.61"]}, "run_times": ["the ground state of a slab in VASP, in PBEsol and then r²SCAN and then HSE06, with its answer to a field (118 atoms): 1,721 s on 16 vCPUs (AMD EPYC).", "a core hole of a slab in VASP, in PBEsol and then r²SCAN and then HSE06, 7 runs (118 atoms): 761 to 1,752 s each on 16 vCPUs (AMD EPYC)."]}